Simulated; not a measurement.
{"formula": "Na3Ce2YS6", "space_group": "C2/m", "property": "magnetic ordering temperature, exchange couplings and magnons", "method": {"name": "r²SCAN fit to collinear orders' energies, with a classical Monte Carlo", "program": "The DFT code and UppASD 6.0.2", "known_error": "Our tests had too few crystals with such spins to give its error."}, "notes": ["These values belong to the calculated collinear order, which may well not be the real one, and another order would have others.", "The couplings are from the energies of collinear orders, with the relaxed crystal held. 19 runs were made, in cells of up to 24 atoms. The k-meshes have 30 to 64 points.", "The Curie–Weiss temperature is much rougher than an ordering temperature, and can have the wrong sign where couplings compete.", "With the same couplings, quantum spins S would have mean-field and Curie–Weiss temperatures (S + 1)/S times as large as these classical ones.", "The remaining notes are on the crystal's structure and ground state.", "r²SCAN leaves the 4f electron of trivalent Ce at the Fermi level, which can make an insulator a metal. A partly filled 4f shell has several states in r²SCAN, and a calculation can end in one that is up to 0.1 eV per atom above the lowest.", "Beside the open 4f shell of trivalent Ce, Eu or Yb, the gap in r²SCAN usually opens at the 4f levels, and was 4 to 8 times too narrow in our tests on five oxides.", "r²SCAN can choose the wrong magnetic order, or give one to a crystal that really has none."], "caution": "Some of these results are doubtful; see the notes after them.", "values": {"curie_temperature_K": null}, "structure": {"cell": {"a": 7.11, "b": 12.321, "c": 7.033, "beta": 109.72}, "sites": [["Na", "2a", 0, 0, 0], ["Na", "4g", 0, 0.3337, 0], ["Ce", "4h", 0, 0.1666, 0.5], ["Y", "2d", 0, 0.5, 0.5], ["S", "4i", 0.2536, 0, 0.7314], ["S", "8j", 0.2396, 0.3381, 0.7332]], "relaxed_in": "r²SCAN", "starting_structure": "a calculated one from the Alexandria database"}, "ground_state": {"method": "r²SCAN", "program": "dft", "energy_above_hull_meV_per_atom": 4, "magnetic_order": "ferromagnetic", "kind_of_order_is_decided_in_this_method": false}, "notes_on_the_results": {"notes": ["Those differ slightly, which adds to the error of any difference between the runs, and can by itself fail a check.", "Because of the f moments of Ce, none of the figures below is given as a value.", "They are fitted to E = −Σ J e·e over pairs of unit vectors, so a positive J favours parallel spins. There are 9 couplings, out to 8.2 Å, which take in those of longer bonds. The fit has no separate term for one bond within that reach, at 8.21 Å, so its coupling is either missing or taken in by others. The fit misses the energies by 0.00 meV per spin, where those energies span 0.32 meV per spin. The spins are Ce 1.0 μB, by the orders' net moments. Spin–orbit coupling is left out, and the functional describes the f moments of Ce badly, so what follows may be far from the truth.", "The chief couplings in meV, each with the first atom's number of such neighbours: Ce–Ce +0.01 (2 at 4.11 Å), 0.00 (1 at 4.11 Å), +0.01 (4 at 7.03 Å), +0.06 (6 at 7.11 Å), 0.00 (4 at 8.14 Å), −0.03 (2 at 8.21 Å).", "All of one atom's couplings add up to: Ce +0.37 meV.", "Cooled in UppASD, the model ends in another collinear order, 0.03 meV per spin below this order. That gain is 11.8% of the cooled state's energy. In that state the Ce–Ce pairs at 4.11 Å that are parallel in this order have a mean cosine of −1.00, and the Ce–Ce pairs at 8.21 Å that are parallel in this order have a mean cosine of −1.00.", "In a classical Monte Carlo (UppASD) the cooled state orders at 1.0 K, against 1.6 K in mean field. That state isn't the collinear order that was calculated. In one direction its order has next to no stiffness, since its layers or chains are hardly coupled or since couplings cancel, and a lone layer or chain of such spins never quite orders. So the Monte Carlo's figure is only an estimate: the temperature at which the order spreads across the finite sample that was simulated, or across one of its layers. Whether and where the real crystal orders would depend on its anisotropy and on quantum fluctuations, which are left out. The Curie–Weiss temperature is +1.4 K for these classical spins.", "The remaining notes are on the crystal's structure and ground state.", "The magnetic order is undecided, since the lowest states are too close to rank with confidence.", "The gap depends on the order: in r²SCAN and on the same k-points, another state, with opposed spins and no net moment, has a gap that is 0.11 eV wider."]}, "run_times": {"this_property": ["r²SCAN single point, 2 runs (12 atoms, 4×4×4 k-mesh, spin-polarised): 2.9 to 3.4 min each on 4 vCPUs (Intel Xeon).", "r²SCAN single point, 9 runs (24 atoms, spin-polarised): from 34 s to 2.4 min (both of those: 32 k-points) on 16 vCPUs (Intel Xeon), summing to 10 min.", "r²SCAN single point, 8 runs (24 atoms, 32 k-points, spin-polarised): 33 to 56 s each on 16 vCPUs (Intel Xeon), summing to 6.0 min.", "UppASD, classical Heisenberg Monte Carlo temperature scan with the model's ground state (2 spins and 19 couplings per cell, supercells of some thousands of spins): 89 s on 16 vCPUs (AMD EPYC).", "Together these used 5.2 vCPU-hours."]}}